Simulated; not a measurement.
{"formula": "La5Pb3S", "space_group": "P6_3/mcm", "property": "magnetic moments under pressure", "method": {"name": "r²SCAN, from cells of slightly less and more volume with the shape and atoms relaxed, at 0 K", "program": "dft", "known_error": "In our tests of r²SCAN on three strongly magnetic metals, the net moment's fall with pressure was within 12% of the measured one in two of them, but three times too small in YFe₂, and in 29 crystals whose d ln m/d ln V was 1 or more, another meta-GGA found no magnetic order in half, and typically differed by a factor of two in the rest."}, "notes": ["The values leave out spin–orbit coupling."], "caution": "The crystal's structure or ground state is in some doubt; see the notes after the results.", "structure": {"cell": {"a": 9.669, "c": 7.155}, "sites": [["La", "4d", "1/3", "2/3", 0], ["La", "6g", 0.2435, 0, 0.25], ["Pb", "6g", 0.6047, 0, 0.25], ["S", "2b", 0, 0, 0]], "relaxed_in": "r²SCAN", "starting_structure": "a calculated one from the Materials Project"}, "values": {"log_moment_slope_with_log_volume": 0.19, "hydrostatic_bulk_modulus_GPa": 54.2}, "ground_state": {"method": "r²SCAN", "program": "dft", "energy_above_hull_meV_per_atom": 0, "magnetic_order": "ferromagnetic", "kind_of_order_is_decided_in_this_method": false}, "notes_on_the_results": {"notes": ["With 2% less and more volume (steps of 0.02 in ln V), and the shape and atoms relaxed, in the same magnetic order, the pressure changes by +1.13 and −1.04 GPa, which is a bulk modulus of 54.2 GPa. Each 1% of volume changes a by 0.24% and c by 0.52%.", "The integral of the spin density's size, which is 0.15 μB per atom, changes by −0.11% when squeezed and by +0.64% when stretched, so d ln m/d ln V is 0.19. The net moment changes by +0.004 and +0.001 μB per formula unit.", "The remaining notes are on the crystal's structure and ground state.", "The magnetic order is undecided, since a rougher run with opposed spins, which are slight within the atomic spheres, ended near or below parallel spins and wasn't followed up. DFT often gives a metal weak moments that the real one lacks, so this one's may not be real."]}, "run_times": {"this_property": ["r²SCAN relaxation in a fixed cell, 7 runs (18 atoms, 175 k-points, spin-polarised): from 49 s (2 steps) to 85 s (4 steps) on 16 vCPUs (AMD EPYC), summing to 7.6 min."]}}